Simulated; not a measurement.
{"formula": "WBe22", "space_group": "Fd-3m", "property": "surface energy and work function", "of": {"face": "(1 1 0)", "terminations": ["2 Be, with 2 Be at 0.12 Å and 2 Be at 0.23 Å beneath it as cut", "5 Be, with WBe6 at 1.09 Å beneath it as cut"]}, "method": {"name": "r²SCAN on a slab", "program": "dft", "known_error": "In our r²SCAN tests, work functions were 0.2 eV too low on average and up to 0.7 (37 faces of 16 crystals), and five elements' mean surface energies within 21% of measurement; compounds' are untested."}, "notes": ["The surface stress is rough: in our test on one face of a metal, it went from 0.8 to 1.9 N/m with the mesh and the thickness.", "The cut breaks 76.3 Be–Be (2.05 to 2.46 Å) and 6.4 W–Be (2.50 to 2.53 Å) bonds per nm², for the two new faces together.", "The slab's two sides differ, so its energy and stress are their means, and any pair of numbers is in the order of the terminations.", "The slab is bare and stoichiometric. A learned potential (PET-OMat) chose its cut and starting positions, from which r²SCAN relaxed it, with its middle held. A reconstruction may have been missed, and no other thickness was tried.", "The values leave out spin–orbit coupling."], "structure": {"origin_choice": 2, "cell": {"a": 11.554}, "sites": [["W", "8a", 0.125, 0.125, 0.125], ["Be", "16c", 0, 0, 0], ["Be", "16d", 0.5, 0.5, 0.5], ["Be", "48f", 0.4904, 0.125, 0.125], ["Be", "96g", 0.0598, 0.0598, 0.3238]], "relaxed_in": "r²SCAN", "starting_structure": "a calculated one from the Materials Project", "slab": {"atoms": 138, "thickness_A": 12.3, "surface_cell": {"a": 8.17, "b": 11.55, "gamma": 90.0}}}, "values": {"mean_surface_energy_J_per_m2": 2.53, "work_function_eV": [4.38, 4.47], "mean_tensile_surface_stress_averaged_over_directions_N_per_m": 1.6, "outer_atoms_move_out_from_slab_middle_A": [{"Be": -0.2}, {"Be": {"least": -0.13, "greatest": 0.0}}]}, "ground_state": {"method": "r²SCAN", "program": "dft", "energy_above_hull_meV_per_atom": 19, "magnetic_order": "none"}, "notes_on_the_results": {"notes": ["Another cut of this face gives 2.49 J/m², as the mean of its two sides.", "Another cut of this face gives 2.57 J/m²."]}, "run_times": {"this_property": ["The learned potential PET-OMat, first guess at the structure, which DFT may not use (46 atoms): 9 s on 4 vCPUs (AMD EPYC).", "The learned potential PET-OMat, screening and relaxations of candidate slabs, 5 runs: from 14 s (at most 112 atoms) to 4.1 min (at most 200 atoms, 4 faces) on 16 vCPUs, summing to 10 min.", "r²SCAN relaxation in a fixed cell, 6 runs (cell with vacuum): from 45 s (92 atoms, 25 k-points, 5 steps) to 2.8 min (138 atoms, 20 k-points, 6 steps) on 16 vCPUs (Intel Xeon), summing to 8.4 min.", "r²SCAN single point, 9 runs: from 40 s to 2.2 min (both of those: 138 atoms, 35 k-points, cell with vacuum) on 16 vCPUs, summing to 11 min.", "Together these used 7.9 vCPU-hours.", "These runs were for 6 cuts of its faces together."]}}